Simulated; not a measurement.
{"formula": "YMgCu2", "space_group": "P6_3/mmc", "property": "relaxed structure and formation energy", "method": {"name": "r²SCAN", "program": "dft", "known_error": "On alloys and other crystals with few anions or none in our tests, it missed measured formation enthalpies by 0.05 eV per atom and volumes by 1.5% on average. Its competing phases and elements may have used any of our builds. Put on one zero, their energies agreed within 0.13 meV per atom in nine of ten, but about one magnetic run in fifty ended in another state."}, "notes": ["A learned potential took the relaxation's first steps, and DFT finished it. No distortion of lower symmetry was looked for, except any that an order of spins or orbitals brings, so the crystal may be unstable against one.", "The hull is built from a list of measured and predicted phases of these elements, in the same method. Most of those were relaxed by a learned potential and then loosely by DFT, which in a few left the potential's cell as it was.", "In our tests the cohesive energies of 22 transition metals missed by 0.4 eV per atom on average, and a compound carries its elements' errors in proportion.", "The states at the Fermi level are averaged over about 0.1 eV.", "The formation energy is relative to hcp Y (ferromagnetic in r²SCAN, unlike the real metal; the moments lower that metal by about 40 meV per Y atom), hcp Mg and fcc Cu."], "caution": "Some of these results are doubtful; see the notes after them.", "values": {"formation_energy_eV_per_atom": -0.195, "energy_above_hull_meV_per_atom": 20, "cohesive_energy_eV_per_atom": 3.6, "band_gap_eV": 0.0, "states_at_fermi_level_per_eV_per_atom": 0.77, "unenhanced_sommerfeld_coefficient_mJ_per_K2_per_mol_of_atoms": 1.82, "density_g_per_cm3": 5.39, "volume_Å3_per_atom": 18.52, "magnetic_order": "none", "dimensions_of_bonding": 3, "is_polar": false, "nearest_neighbours_Å": {"Cu–Cu": 2.68, "Mg–Cu": 2.72, "Y–Cu": 2.84}, "neighbours": {"Y": "8 Cu (2 at 2.84 and 6 at 2.94 Å) and 6 Mg at 3.34 Å", "Mg": "6 Cu at 2.72 Å and 6 Y at 3.34 Å", "Cu": "4 Cu (1 at 2.68 and 3 at 3.01 Å), 3 Mg at 2.72 Å and 4 Y (1 at 2.84 and 3 at 2.94 Å)"}, "lowest_mixture_of_other_formulas": [{"formula": "YMgCu4", "space_group": "F-43m", "share_of_atoms": 0.5, "formation_energy_eV_per_atom": -0.224, "structure_is_from": "the Materials Project"}, {"formula": "Y2MgCu2", "space_group": "P4/mbm", "share_of_atoms": 0.318, "formation_energy_eV_per_atom": -0.232, "structure_is_from": "the Materials Project"}, {"formula": "Y5Mg13Cu5", "space_group": "Cmcm", "share_of_atoms": 0.182, "formation_energy_eV_per_atom": -0.157, "structure_is_from": "the Materials Project"}], "energy_above_that_mixture_meV_per_atom": 20}, "structure": {"cell": {"a": 4.525, "c": 8.354}, "sites": [["Y", "2c", "1/3", "2/3", 0.25], ["Mg", "2a", 0, 0, 0], ["Cu", "4f", "1/3", "2/3", 0.5896]], "relaxed_in": "r²SCAN", "before_relaxation": {"source": "a calculated one from the Alexandria database", "space_group": "P6_3/mmc", "cell": {"a": 4.546, "c": 8.437}, "sites": [["Y", "2c", "1/3", "2/3", 0.25], ["Mg", "2a", 0, 0, 0], ["Cu", "4f", "1/3", "2/3", 0.5888]]}}, "notes_on_the_results": {"notes": ["Learned potentials relaxed some other structures of this formula and put them higher, and DFT didn't calculate them, so one may still be lower. The nearest is in space group Fm-3m, and is estimated to lie about 20 meV per atom higher.", "The relaxed crystal is itself among the listed phases, one built by analogy with a form of CeMgCu₂.", "No lower state came from starting with parallel or opposed spins."]}, "run_times": {"relaxation_and_ground_state": ["The learned potential PET-MAD, first guess at the structure, which DFT may not use (8 atoms): 12 s on 4 vCPUs (AMD EPYC).", "r²SCAN single point, 8 runs (8 atoms): from 5 s (320 k-points, light settings) to 12 s (320 k-points, spin-polarised, light settings) on 4 vCPUs (AMD EPYC), summing to 70 s.", "r²SCAN single point, 3 runs (16 atoms, spin-polarised, light settings): from 7 s (192 k-points) to 14 s (160 k-points) on 16 vCPUs (AMD EPYC), summing to 32 s.", "r²SCAN relaxation (8 atoms, 320 k-points, 5 steps): 10 s on 4 vCPUs (AMD EPYC).", "r²SCAN relaxation (8 atoms, 726 k-points, 4 steps): 6 s on 16 vCPUs (AMD EPYC).", "r²SCAN single point with band energies (8 atoms, 405 k-points, bands at 147 k-points): 12 s on 4 vCPUs (AMD EPYC).", "Together these used 17 vCPU-minutes."]}}